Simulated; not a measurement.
{"film": "amorphous Ga–Zn oxide (Ga:Zn = 1:5)", "defect": "one added H", "method": "Plane-wave PAW DFT in VASP 6.6.1, with the potentials In_d, Ga_d_GW, Zn, O and H, at 450 eV, in a periodic amorphous cell of about 72 metal atoms, made self-consistent at the one k-point (¼, ¼, ¼). Each run begins with a rough one in PBEsol, which in a charged cell gives a BRMIX warning, as it starts from neutral atoms. Every run is a single point at a structure that r²SCAN relaxed in our DFT code, in a cell that a learned potential had quenched. A defect's structure is a minimum from a search about one site. It needn't be the lowest there, nor its charge the stable one. The cell has one defect for about 100 O, and a uniform background cancels any charge. Its O are matched to the perfect film's by the least movement, which also names any vacant site, and a distance from the defect is from the nearest of that site and its H. r²SCAN and LAK are meta-GGAs, and HSE06 is a screened hybrid. A quadrupole coupling, as NMR sees it, is C_Q = eQV_zz/h, where V_zz is the largest principal value in size of the electric field gradient at the nucleus, with the atoms at rest and no spin. η is that tensor's asymmetry, from 0 to 1, and near 1 the sign of C_Q means little. Q is 2.85783 for ²H, −25.58 for ¹⁷O, 772 for ¹¹⁵In, 107 for ⁷¹Ga and 122 for ⁶⁷Zn, in mb (Pyykkö, Mol. Phys. 116, 1328, 2018), the last good to 8%. The cores are frozen, so their polarisation is left out. The atoms described are any H, any hydroxyl's O, the nearest metal to any H on metal and, where electrons are trapped, the nearby metal or pair of metals whose spheres gain most s electrons in r²SCAN. Beside an H, those must also match the metals that hold the electrons in our DFT code. If that leaves no O or no metal, the most changed one is added, which is that within 4 Å whose 1s level the defect moves most, up or down. In, Ga and Zn count as bonded to O within 2.65, 2.35 and 2.5 Å, and to H within 2.45, 2.2 and 2.25, and H to O within 1.3.", "film's_making": "The film is modelled by 7 cubic, periodic and stoichiometric cells of 150 atoms, with no surface and no hydrogen of their own. A learned potential cooled each from a melt, at 30 K/ps from 1,900 to 700 K, at no pressure. Most compositions were cooled more slowly, but those like this one then tend to crystallise. 1 more of this film's cells was dropped for beginning to crystallise. r²SCAN relaxed the cells to zero pressure, though a cube keeps a shear stress of about 1 GPa, and aged them: it put a vacancy (neutral, and +2) or a proton at each O, or a hydride beside each metal atom, relaxed, undid that and relaxed again, and kept any form that was over 0.04 eV lower with no O–O or metal–metal bond. A wider search can still find lower ones. A sputtered or ALD film isn't made so, and its structure may differ.", "known_errors": "Against PySCF's r²SCAN with all electrons in 11 small molecules, the gradients at In, Ga and Zn were on average 10 to 12% too small with the usual potentials, and 2 to 4% with semicore ones, which free the next s and p shells. With either they were about 4% too small at O, and 3% too large at H. In four cells of amorphous InGaZnO₄, semicore potentials raised In's by 10%, Ga's by 9% and Zn's by 4%. No value here is corrected for that. In five defects' cells with the usual potentials, a cutoff of 600 eV or four k-points moved an element's in r²SCAN by under 1% on average. No larger cell was tried, and no second code has repeated a film.", "lab_check": "Against seven measured couplings of Zn, Ga and O in crystalline oxides and hydroxides, r²SCAN's median miss was 20%, which misses our bar of 15%, LAK's 20% and HSE06's 18%. r²SCAN's were 20 to 26% too small at three Ga, 43% at the one Zn, and up to 17% too large at three O. With semicore potentials, which we tried afterwards, its median miss was 18%. We found none at In or H, or in a film.", "series": "Quadrupole couplings: added H atoms in amorphous Ga–Zn oxide (Ga:Zn = 1:5)", "cell": {"name": "cell 5, site 116, from a search of the whole cell", "atoms_with_no_defect": "Ga12 Zn60 O78", "side_Å": 12.34, "film's_density_g/cm³": 5.27}, "charge": "−1", "hydrogen_is": "a hydroxyl", "atoms_within_4_Å_of_the_defect_or_described_below,_by_their_numbers_in_this_cell,_xyz_in_Å": "H 150: 0.00 0.00 0.00; O 127: 0.54 -0.65 0.48; O 143: -1.73 1.17 0.17; Zn 25: -0.70 -2.30 0.25; Zn 28: -0.11 2.41 -0.78; O 98: 0.14 1.16 -2.30; Zn 37: 0.85 0.06 2.45; Zn 21: 2.57 -0.54 0.11; O 102: -1.48 -1.75 -1.56; Zn 43: -2.74 -0.49 -0.51; O 130: -2.29 -1.33 1.18; Zn 27: -2.09 0.50 2.08; Zn 34: -1.30 -0.19 -2.73; Zn 68: 1.96 0.32 -2.43; O 116: 2.35 -1.50 -1.72; O 112: 2.63 0.57 1.88; O 100: -0.55 1.25 3.17; O 91: 0.66 -1.70 3.14; O 147: 3.41 0.92 -1.17; O 124: 1.66 3.33 -0.67; O 78: 0.52 -3.75 -0.41; Zn 36: -0.03 3.01 2.42; Zn 63: -2.84 2.66 -0.24; Zn 20: -1.02 4.59 0.99", "about_this_form": ["Unlike most, this form came from a search of the whole cell, and its H lies within 3.5 Å of the site.", "In r²SCAN this form's highest filled level lies over the conduction edge or within 0.3 eV of it, so in a larger cell the band may take its electrons.", "Its H is bonded as at charge +1, and metals nearby trap the two further electrons. Except in Ga-rich films with no In, such forms nearly always lie over their site's form at +1 in HSE06, even with the Fermi level at the conduction edge.", "The film doesn't go back once this defect is undone, so its changes include a lasting rearrangement."], "nuclei": [{"nucleus": "²H of atom 150", "is": "a hydroxyl's H", "neighbours_(and_how_many_O_each_metal_has)": "nearest O at 0.969 and 2.10 Å; its O has Zn at 2.07 Å (5 O), Zn at 2.07 Å (5 O), Zn at 2.11 Å (4 O)", "C_Q_MHz": {"r²SCAN": 0.287, "LAK": 0.288, "HSE06": 0.289}, "η": {"r²SCAN": 0.05, "LAK": 0.06, "HSE06": 0.06}}, {"nucleus": "¹⁷O of atom 127", "is": "a hydroxyl's O", "neighbours_(and_how_many_O_each_metal_has)": "Zn at 2.07 Å (5 O), Zn at 2.07 Å (5 O), Zn at 2.11 Å (4 O); H at 0.969 Å", "from_the_defect_Å": 0.97, "in_the_perfect_film": "Zn at 1.96 Å (4 O), Zn at 1.98 Å (4 O), Zn at 2.00 Å (5 O), Zn at 2.01 Å (4 O)", "moved_from_there_Å": 0.26, "in_the_perfect_film_in_r²SCAN": {"C_Q_MHz": 1.01, "η": 0.88}, "C_Q_MHz": {"r²SCAN": -6.07, "LAK": -6.41, "HSE06": -6.12}, "η": {"r²SCAN": 0.37, "LAK": 0.33, "HSE06": 0.38}}, {"nucleus": "⁶⁷Zn of atom 36", "is": "a metal with a share of the trapped electrons", "neighbours": "O at 1.96 and 1.98 Å; nearest metal Zn at 2.35 Å", "from_the_defect_Å": 3.87, "in_the_perfect_film": "O at 1.88, 1.96, 2.06 and 2.27 Å; nearest metal Zn at 2.64 Å", "moved_from_there_Å": 1.35, "s_electrons_gained_in_r²SCAN": 0.15, "in_the_perfect_film_in_r²SCAN": {"C_Q_MHz": 26.5, "η": 0.5}, "C_Q_MHz": {"r²SCAN": 42.4, "LAK": 43.2, "HSE06": 43.9}, "η": {"r²SCAN": 0.21, "LAK": 0.18, "HSE06": 0.17}}, {"nucleus": "⁶⁷Zn of atom 20", "is": "a metal with a share of the trapped electrons", "neighbours": "O at 1.97, 2.00 and 2.00 Å; nearest metal Zn at 2.35 Å", "from_the_defect_Å": 4.81, "in_the_perfect_film": "O at 1.90, 1.98, 1.99 and 2.07 Å; nearest metal Zn at 2.92 Å", "moved_from_there_Å": 0.37, "s_electrons_gained_in_r²SCAN": 0.09, "in_the_perfect_film_in_r²SCAN": {"C_Q_MHz": 26.0, "η": 0.34}, "C_Q_MHz": {"r²SCAN": 5.8, "LAK": 5.7, "HSE06": 6.1}, "η": {"r²SCAN": 0.43, "LAK": 0.52, "HSE06": 0.59}}], "other_atoms_within_4_Å": {"columns": "the atom (and its neighbours), its distance from the defect in Å, C_Q in MHz in the perfect film in r²SCAN, the same here in r²SCAN, LAK and HSE06, and η here in r²SCAN", "rows": ["O 143 (Zn4) 2.10 0.93 -1.20 -1.23 -1.21 0.85", "Zn 25 (5 O, was 4 O) 2.41 16.7 -15.7 -16.3 -16.1 0.65", "Zn 28 (4 O) 2.53 -18.1 26.1 26.6 26.3 0.32", "O 98 (Zn4) 2.58 -1.84 1.58 1.54 1.64 0.14", "Zn 37 (4 O) 2.59 24.6 25.9 26.6 26.8 0.33", "Zn 21 (5 O) 2.63 -12.5 13.7 13.9 13.8 0.49", "O 102 (Zn4) 2.77 2.79 3.95 3.67 4.13 0.52", "Zn 43 (4 O) 2.83 22.4 -27.0 -27.3 -28.3 0.44", "O 130 (Zn4) 2.90 -1.75 -1.35 -1.38 -1.35 0.71", "Zn 27 (4 O) 2.98 19.4 20.2 20.7 20.4 0.13", "Zn 34 (4 O) 3.03 19.2 19.2 19.5 19.4 0.92", "Zn 68 (4 O) 3.14 -22.0 -15.3 15.6 -15.9 0.99", "O 116 (GaZn3) 3.28 -3.02 -2.82 -2.65 -2.98 0.49", "O 112 (Zn4, was Zn5) 3.28 4.53 -2.41 -2.23 -2.51 0.52", "O 100 (Zn4) 3.45 3.85 -2.52 -2.35 -2.71 0.80", "O 91 (Zn3) 3.63 2.77 3.57 3.21 3.76 0.21", "O 147 (GaZn3, was GaZn2) 3.72 -3.88 2.92 2.69 3.06 0.62", "O 124 (GaZn3, was Zn3) 3.78 3.80 -2.53 -2.37 -2.67 0.60", "O 78 (GaZn3) 3.80 3.66 3.14 2.97 3.28 0.65", "Zn 63 (4 O) 3.90 -29.2 24.3 24.7 -24.9 0.96"]}, "run_times": ["r²SCAN ground state, with core levels and field gradients, in VASP, 2 runs (150 to 151 atoms): 395 to 421 s each on 16 vCPUs (AMD EPYC).", "LAK ground state, with core levels and field gradients, in VASP (151 atoms): 442 s on 16 vCPUs (AMD EPYC).", "HSE06 ground state, with core levels and field gradients, in VASP (151 atoms): 2,738 s on 16 vCPUs (Intel Xeon)."]}